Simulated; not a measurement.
{"material": "bilayer Mn₂NiSe₄", "family": "van der Waals bilayers", "design": {"layer": "Mn2NiSe4"}, "joint": "bilayer Mn₂NiSe₄", "method": "Two layers in vacuum, at 0 K, with their atoms and lattice relaxed in r²SCAN+rVV10 (PAW, 500 eV, and 700 eV for the lattice). They are also pressed up to 1.2 Å closer and relaxed again, and the lower minimum is kept. Stiffnesses are those between the layers' centres of mass, with each plane of atoms free to move as a whole, and that for shear is the mean of two directions. The parted layers keep the joint's lattice. Where a crystal has two unlike gaps that alternate, only one is calculated. What is given for one layer is the bottom one's, and the top one may differ. A gap under 0.05 eV is given as 0. None is given unless r²SCAN+rVV10's runs agree in each atom's moment and in the direct gap at the zone's centre, and HSE06 keeps the atoms' spins. The starting order of the spins was picked from collinear starts in one layer, in its own cell, by single points in r²SCAN+rVV10. It needn't be the lowest, or the real crystal's. Another order replaces parallel spins, and a larger cell the layer's own, only if it is over 10 meV lower for each magnetic atom. No other spin state of the atoms, noncollinear order, order between the layers, stacking or charge-density wave is sought. The band gaps weren't checked against measurements.", "check_against_measurements": {"summary": "Against the shear modes of few-layer graphene, hBN and 18 stacks of chalcogenides, measured by Raman scattering or pump and probe, the mean shear stiffness was 38% off in a change between two of them, and it met the check's bar only without Bi₂Te₃ (Zhao et al., 2014), which had been set aside beforehand. It was too low in every case, and by 26 to 62% in the tellurides, among them MnBi₂Te₄ (Bartram et al., 2022), the only magnet or ternary, and one crystal's softer direction was threefold off (Froehlicher et al., 2017). Against breathing modes the normal stiffness was too low in 17 of 20 crystals, and most of its error is from Bi₂Te₃ and MnBi₂Te₄, whose measurements others contradict. The gap was 0.15 Å wider on average than 26 bulk crystals' (Crystallography Open Database), or 0.08 Å without the four whose outermost atoms are pnictogens. The work of separation missed its bar, and at 0.19 J/m² off in a change did no better than predicting none.", "properties": {"shear stiffness": {"bar": "met", "least_change_taken_as_resolved": "40%"}, "normal stiffness": {"bar": "missed, with an error in a change of 76% on all 20 crystals, against a bar of 28%, and 104% for predicting no change", "least_change_taken_as_resolved": "80%"}, "gap between the layers": {"bar": "missed, with an error in a change of 0.33 Å, against a bar of 0.15, and 0.64 for predicting no change", "least_change_taken_as_resolved": "0.35 Å"}}, "failed": {"work of separation": "an error in a change of 0.19 J/m², against a bar of 0.10 and 0.19 for predicting no change"}}, "start": "The layers began as they lie in a library's structure of the crystal, which a learned potential had relaxed, or had left as listed if it hardly moved it. The library doesn't list that structure as measured. Their gap began at 3.60 Å. Once relaxed, they were pressed 1.2 Å closer and relaxed again, which led to the same energy, within 0.002 J/m².", "spins": "Each layer of the joint began with 1 of its 3 magnetic atoms reversed. In the relaxed bilayer the magnetic atoms' moments, by Hirshfeld's division, have sizes of 3.82 to 3.84 μB on Mn, and 1.08 μB on Ni. The cell's net moment is 12.04 μB.", "k_mesh": [17, 17], "values": {"normal_stiffness_GPa_per_nm": 50.8, "breathing_mode_per_cm": 20.1, "breathing_mode_share_of_rigid_motion": 0.99, "shear_stiffness_GPa_per_nm": 16.0, "shear_modes_per_cm": [11.2, 11.2], "gap_between_outermost_nuclei_angstrom": 2.801, "nearest_atoms": "Se–Se", "nearest_distance_angstrom": 3.5, "work_of_separation_J_per_m2": 0.429, "rigid_pull_angstrom_and_J_per_m2": [[-0.367, 0.0612], [-0.187, 0.0131], [-0.007, 0.0], [0.173, 0.0081], [0.353, 0.0295], [0.533, 0.0588], [0.713, 0.0918], [0.893, 0.1257], [1.073, 0.1586]], "one_layer_as_it_lies_in_the_joint": {"method": "r²SCAN+rVV10 without spin–orbit coupling", "band_gap_eV": 0}, "bilayer": {"method": "r²SCAN+rVV10 without spin–orbit coupling", "band_gap_eV": 0}}, "structure_before_relaxing": {"lattice_angstrom": [[3.6813, 0.0, 0.0], [-1.8472, 3.1918, 0.0], [0.0, 0.0, 34.56]], "symbols": ["Mn", "Se", "Ni", "Se", "Se", "Mn", "Se", "Mn", "Se", "Ni", "Se", "Se", "Mn", "Se"], "positions_angstrom": [[1.818, 3.183, 14.185], [-0.014, 2.122, 12.646], [0.0, 0.0, 11.325], [1.823, 1.055, 15.48], [1.848, 1.069, 10.005], [0.016, 0.009, 8.466], [0.011, 2.137, 7.171], [0.106, 0.061, 26.094], [0.108, 2.193, 24.555], [0.122, 0.071, 23.235], [1.945, 1.126, 27.389], [1.97, 1.14, 21.914], [0.138, 0.08, 20.375], [0.133, 2.207, 19.08]], "layer": [0, 0, 0, 0, 0, 0, 0, 1, 1, 1, 1, 1, 1, 1], "starting_moments_muB": [4.5, 0.0, -1.5, 0.0, 0.0, 4.5, 0.0, 4.5, 0.0, -1.5, 0.0, 0.0, 4.5, 0.0]}, "structure": {"lattice_angstrom": [[3.6416, 0.0034, 0.0], [-1.8243, 3.1523, 0.0], [0.0, 0.0, 34.56]], "symbols": ["Mn", "Se", "Ni", "Se", "Se", "Mn", "Se", "Mn", "Se", "Ni", "Se", "Se", "Mn", "Se"], "positions_angstrom": [[1.878, 3.191, 14.527], [0.059, 2.138, 12.926], [0.062, 0.036, 11.535], [1.881, 1.088, 15.883], [1.882, 1.089, 10.162], [0.064, 0.037, 8.54], [0.062, 2.14, 7.187], [0.056, 0.033, 26.027], [0.056, 2.136, 24.405], [0.059, 0.034, 23.032], [1.876, 1.086, 27.38], [1.879, 1.087, 21.641], [0.059, 0.034, 20.04], [0.057, 2.137, 18.684]], "layer": [0, 0, 0, 0, 0, 0, 0, 1, 1, 1, 1, 1, 1, 1], "moments_muB": [3.82, -0.1, -1.08, -0.18, -0.11, 3.84, -0.16, 3.84, -0.11, -1.08, -0.16, -0.1, 3.82, -0.18]}, "run_times": ["r²SCAN+rVV10 relaxation of the lattice in the DFT code, 2 runs (14 atoms): 463 to 517 s each on 32 vCPUs (Intel Xeon).", "r²SCAN+rVV10 relaxation, 3 runs (7 to 14 atoms): 25 to 109 s each on 32 vCPUs (AMD EPYC, Intel Xeon).", "r²SCAN+rVV10 single points, 90 runs (14 atoms): 14 to 241 s each on 32 vCPUs (AMD EPYC, Intel Xeon).", "r²SCAN+rVV10 band edges (7 atoms): 34 s on 16 vCPUs (AMD EPYC).", "r²SCAN+rVV10 band edges (14 atoms): 64 s on 32 vCPUs (Intel Xeon)."]}